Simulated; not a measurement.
{"formula": "Cu2CdSnTe3S", "space_group": "Cm", "property": "point defect", "of": {"defect": "N on S's site"}, "method": {"name": "HSE06 supercell at one k-point, with the atoms held where r²SCAN+rVV10 left them after a search in PBEsol, and corrected for its size", "program": "VASP 6.6.1, with our DFT code for the band gap and the permittivities, our DFT code for the step to the valence-band top, and pydefect 0.10.1 for the correction", "known_error": "Only two deep acceptors' levels were checked, which were 0.06 and 0.13 eV deeper than measured. Any check of this hybrid's levels against measurement, here or in the notes, used r²SCAN's step from the supercell's highest filled level to the valence-band top. None was repeated with the hybrid's own step, which is used here. That step is calculated in our DFT code, and is taken to be the same in VASP."}, "notes": ["Only the nearest neighbours are listed, so longer bonds may be left out.", "The remaining notes are on the crystal's structure and ground state.", "The ground state's two gaps alone don't show whether spin–orbit coupling has inverted the bands.", "r²SCAN+rVV10 puts Cu's and Ag's filled d levels too high, so such a compound's gap is typically 0.6 to 1.1 eV too narrow, and can close."], "caution": "Some of these results are doubtful; see the notes after them.", "structure": {"cell": {"a": 8.544, "b": 8.569, "c": 7.3, "beta": 125.2}, "sites": [["Cu", "4b", 0, 0.2241, 0], ["Cd", "2a", 0.4687, 0, 0.4588], ["Sn", "2a", 0.0053, 0, 0.4693], ["Te", "2a", 0.6062, 0, 0.1873], ["Te", "4b", 0.1336, 0.25, 0.763], ["S", "2a", 0.101, 0, 0.2046]], "relaxed_in": "r²SCAN+rVV10", "starting_structure": "a calculated one from the Open Quantum Materials Database"}, "values": {"host_band_gap_eV": 0.73, "stable_charges": [0, -1], "transition_levels": [{"charges": "0/-1", "above_valence_band_eV": null, "below_conduction_band_eV": null}]}, "ground_state": {"method": "r²SCAN+rVV10", "program": "our DFT code", "energy_above_hull_meV_per_atom": 32, "magnetic_order": "none"}, "notes_on_the_results": {"notes": ["Charges from +1 to −1 were calculated, in a supercell of 48 atoms whose images lie 11.3 Å apart. There, at one mean-value k-point, away from Γ, VASP relaxed ten defect structures with PBEsol, and then, with r²SCAN+rVV10, the best at each charge that the defect held. A relaxation stops, often at its first step in the second functional, once it is predicted to gain under 4 meV more in the first or 8 meV in the second, and that gain is counted. One that runs out of steps may have up to 50 meV left. The size correction (after Kumagai and Oba) uses a static permittivity of 12.5 to 14.3 by axis, from our DFT code's perturbation theory with r²SCAN. That functional gives this crystal a direct gap of only 0.22 eV, so the permittivity is a rough one, from a coarse k-mesh that avoids the points of high symmetry.", "VASP then ran HSE06 on two of the defect's structures and on the perfect cell, with the atoms held. Those are the states that were stable in r²SCAN or might become so, and the hybrid hasn't tested any other charge. The valence-band top is the perfect cell's highest level, moved by HSE06's own step from its k-point to the true top, and the gap of 0.7 eV is HSE06's by our DFT code. These values leave out spin–orbit coupling, which narrows the ground state's gap by 0.08 eV. The step from the perfect cell's highest filled level to the valence-band top is 0.26 eV, by two HSE06 runs in our DFT code on r²SCAN+rVV10's structures: the perfect supercell at its one k-point, and the crystal's own cell on a k-mesh. Having only one k-point shifts that level, usually downwards through the exact exchange, and counting the step from it cancels that error.", "A carrier is widely spread in the hybrid. In so small a cell its exchange with itself and the size correction then make its level too deep, so that isn't settled. In our tests such acceptors came out 0.15 to 0.35 eV deeper than measured.", "As the Fermi level rises through the gap, the defect's charge goes from 0 to −1. (0/−1) isn't settled, and came out 0.04 eV above the valence-band top and 0.69 eV below the conduction-band bottom. No positive state was found to be stable in the gap.", "Counting from the valence-band top, the study from r²SCAN+rVV10's energies, in the same gap, has (0/−1) shallow, about 0.033 eV from the valence-band top by a hydrogen-like model.", "At a charge of −1, it has 2 Cu at 1.94 Å, 1 Sn at 2.06 Å and 1 Cd at 2.21 Å, where S had 2 Cu at 2.28 Å, 1 Sn at 2.49 Å and 1 Cd at 2.57 Å. At a charge of 0, with one unpaired electron and 42% of the atoms' spin on two Cu, one N and two Te, it has 2 Cu at 1.93 Å, 1 Sn at 2.07 Å and 1 Cd at 2.21 Å, where S had 2 Cu at 2.28 Å, 1 Sn at 2.49 Å and 1 Cd at 2.57 Å.", "At a charge of 0 a carrier has a wide orbital, which in so small a cell gains up to 0.10 eV too much by exchange with itself, so it may be bound that much less."]}, "run_times": {"this_property": ["Our DFT code, r²SCAN single point, 2 runs (8 atoms): 8 s (45 k-points) and 16 s (180 k-points) on 4 vCPUs (AMD EPYC).", "Our DFT code, r²SCAN single point with band energies (8 atoms, 5×5×5 k-mesh, bands at 172 k-points): 20 s on 16 vCPUs (AMD EPYC).", "Our DFT code, r²SCAN single point with band energies, 2 runs (8 atoms, 5×5×5 k-mesh): 13 s (bands at 10 k-points) and 15 s (bands at 15 k-points) on 4 vCPUs (AMD EPYC).", "Our DFT code, HSE06 single point with band energies, 2 runs (8 atoms, 75 k-points): 96 s (bands at 5 k-points) and 2.2 min (bands at 3 k-points) on 16 vCPUs.", "Our DFT code, HSE06 single point (8 atoms, 75 k-points): 1.9 min on 16 vCPUs (Intel Xeon).", "Our DFT code, r²SCAN single point with band energies (8 atoms, 100 k-points, bands at 4 k-points): 23 s on 4 vCPUs (Intel Xeon 6975P-C).", "Our DFT code, r²SCAN DFPT permittivity and Born charges with their ground state (8 atoms, 45 k-points): 7.6 min on 4 vCPUs (AMD EPYC 9R45).", "Our DFT code, r²SCAN DFPT Γ-point phonons with their ground state (8 atoms, 45 k-points): 41 min on 4 vCPUs (Intel Xeon 6975P-C).", "pydefect, finite-size charge corrections, 10 runs: 2 to 3 s each on 4 vCPUs (AMD EPYC), summing to 24 s.", "Our DFT code, HSE06 single point of the perfect supercell for the step to the valence-band top (48 atoms, 1 k-point): 38 s on 16 vCPUs (Intel Xeon).", "Our DFT code, HSE06 single point with band edges for the step to the valence-band top (8 atoms, 125 k-points): 2.0 min on 16 vCPUs (Intel Xeon).", "Its runs, timed or not, include those on the perfect crystal, and the semilocal search for the defect's structures."]}}